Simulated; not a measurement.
{"formula": "Co4Pt5", "space_group": "I4/mmm", "property": "Raman spectrum", "method": {"name": "harmonic modes at Γ, from force constants by displacements in r²SCAN", "program": "The DFT code, with our own scripts for the modes and their symmetries", "known_error": "In our tests on 8 metals, half of 23 measured Raman lines were met within 2.1%, but three were 13 to 15% off."}, "notes": ["The lines' areas aren't calculated.", "Scattering by magnons is left out.", "The k-points can move a metal's low modes far: in our tests a denser mesh raised one by half in one metal, and made a large imaginary one real in another.", "Wavevectors q are in the reciprocal axes of the conventional cell. After ≡ comes the shortest equivalent one.", "The values leave out spin–orbit coupling.", "The remaining notes are on the crystal's structure and ground state.", "r²SCAN puts the magnetic metals Cr, Fe and Co too low in energy beside many of their compounds, so one that has been made can seem unstable, most of all where that element is among its competing phases.", "r²SCAN can give a metal moments that are too large, or that the real one lacks, and can choose the wrong order."], "caution": "Some of these results are doubtful; see the notes after them.", "structure": {"cell": {"a": 8.137, "c": 3.7}, "sites": [["Co", "8h", 0.3247, 0.3247, 0], ["Pt", "2a", 0, 0, 0], ["Pt", "8i", 0.3235, 0, 0]], "relaxed_in": "r²SCAN", "starting_structure": "a calculated one from the Alexandria database"}, "values": {"lines_allowed_by_symmetry": 8, "strongest_line_cm-1": null, "strongest_line_percent_of_area": null, "strongest_line_efficiency_1e-9_per_cm_per_sr": null, "total_efficiency_1e-9_per_cm_per_sr": null, "lines": [{"frequency_cm-1": 114, "symmetry": "Eg", "kinetic_energy_and_motion": "Pt 94%"}, {"frequency_cm-1": 115, "symmetry": "B1g", "kinetic_energy_and_motion": "Pt 91%"}, {"frequency_cm-1": 135, "symmetry": "B2g", "kinetic_energy_and_motion": "Pt 68%, Co 32%"}, {"frequency_cm-1": 157, "symmetry": "A1g", "kinetic_energy_and_motion": "Co 70%, Pt 30%"}, {"frequency_cm-1": 188, "symmetry": "A1g", "kinetic_energy_and_motion": "Pt 70%, Co 30%"}, {"frequency_cm-1": 194, "symmetry": "B2g", "kinetic_energy_and_motion": "Co 68%, Pt 32%"}, {"frequency_cm-1": 212, "symmetry": "B1g", "kinetic_energy_and_motion": "Co 91%"}, {"frequency_cm-1": 213, "symmetry": "Eg", "kinetic_energy_and_motion": "Co 94%"}], "optical_modes_by_where_symmetry_allows_them": {"Raman": "2A1g + 2B1g + 2B2g + 2Eg", "infrared": "2A2u + 4Eu", "neither Raman nor infrared": "2A2g + B1u + B2u"}}, "ground_state": {"method": "r²SCAN", "program": "dft", "energy_above_hull_meV_per_atom": 38, "magnetic_order": "ferromagnetic"}, "notes_on_the_results": {"notes": ["In r²SCAN the crystal has no gap, so any laser would be in resonance.", "Its harmonic spectrum, by frozen waves, has a mode of 208i cm⁻¹ at the zone-boundary point q = (0, 0, 1) ≡ (1, 0, 0). Harmonic force constants are symmetric, but those from this crystal's frozen waves depart from that by up to 0.77 eV/Å², where under 0.01 is usual. So the waves' forces are unsound, perhaps because the electrons didn't keep one state as the atoms moved, and they don't show whether the crystal would distort. The same may have spoilt the numbers here. r²SCAN can invent an imaginary mode in a magnetic metal: in our test it gave a stable ferromagnet (hcp Co) a large one, in two programs. In those waves only one wavevector has an imaginary mode, as in that test, so it may well be invented, and the same error may be in the other modes."]}, "run_times": {"this_property": ["r²SCAN finite-difference Γ-point phonons with their ground state (9 atoms, 1,029 k-points, spin-polarised): 17 min on 16 vCPUs (AMD EPYC)."]}}